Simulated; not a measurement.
{"formula": "Ga3AlAs4", "space_group": "P-43m", "property": "a dopant's or impurity's charge states, levels and formation energy", "of": {"defect": "S on As's site"}, "series": ["Guests on As's site in Ga3AlAs4 (P-43m)", "S on As's site in different crystals"], "results": {"r²SCAN": {"method": {"name": "r²SCAN supercell at one k-point, searched from several starting structures in PBEsol, corrected for its size, and set against HSE06's band edges, with the energies of the states that are stable or nearly so from a larger supercell of 96 atoms at four k-points", "program": "VASP 6.6.1 for the supercells and the alignment of the band edges, and our DFT code for the host's permittivities, gap in HSE06 and competing phases, with our own scripts for the search, the relaxations and the size correction", "known_error": "As it's run here, 16 levels of single donors were 0.12 eV from measured ones on average, or 39% of their mean depth. It gave no value for 4 more, which may be the harder ones. The tests of the method as it's run here weren't blind: the calculation, and our rules for which values count, were refined after results on those cases had been seen, though nothing was fitted to them. With earlier builds and no larger supercell, a blind test missed our pass mark on 20 donors, whose depths were 0.15 eV from measured ones on average (75% of the mean depth). Formation energies were checked only for 8 interstitial 3d metals in Si, and were 0.43 eV (16%) from measured ones on average, and mostly too low.", "formation_energies": "They are VASP's, all lowered by 0.04 eV, which is our DFT code's difference from it on single points at a charge of +1, each with its own elements. That is because VASP's PAW files here are lighter."}, "values": {"host_band_gap_in_HSE06_eV": 1.67, "stable_charges": [1, 0], "transition_levels": [{"charges": "+1/0", "rests_on": "a hydrogen-like model with r²SCAN's band mass", "above_valence_band_eV": 1.66, "below_conduction_band_eV": 0.01, "kind": "shallow donor"}], "formation_energy_with_fermi_level_at_valence_band_top_eV": {"+1": -0.12, "0": 1.54, "-1": 3.56}, "formation_energy_with_fermi_level_in_mid_gap_eV": 0.72, "growth_for_these_energies": {"favours_the_defect": "most", "chemical_potentials_from_elements_at_0_K_eV": {"S": -1.84, "As": -0.9}, "in_equilibrium_with": ["elemental Ga", "solid GaAs from the Materials Project", "solid AlAs from the Materials Project", "solid Al₂S₃ from the Materials Project"]}}, "bader_charges": {"method": "Bader's partition of r²SCAN's density in our DFT code, on VASP's structures and spins, in units of e. They are usually much smaller than formal charges.", "by_the_cell's_charge": {"+1": {"guest": -1.15, "atom_that_it_replaces": -1.1, "nearest_neighbours": [{"element": "Ga", "count": 3, "mean_charge": 0.86, "in_the_perfect_crystal": 0.77}, {"element": "Al", "count": 1, "mean_charge": 2.13, "in_the_perfect_crystal": 2.1}]}}}, "second_code": {"method": "Our DFT code repeated the stable states in r²SCAN as single points on VASP's structures and spins, with its own PAW files and its own energies of the elements. It then searched each for a lower electronic state, with the spin free and the atoms held. The structures, the band edges, any change in a larger supercell and any hydrogen-like estimate are taken from the first calculation, so those aren't checked.", "formation_energy_from_the_elements_in_mid_gap": {"VASP_eV": -0.18, "dft_eV": -0.22, "difference_as_percent": -21.9}, "search_by_charge": {"+1": "It found no state more than 0.05 eV lower."}}}, "HSE06": {"method": {"name": "HSE06 supercell at one k-point, with the atoms relaxed from where r²SCAN left them after a search in PBEsol, and corrected for its size, with r²SCAN's changes of energy in a larger supercell of 96 atoms at four k-points", "program": "Our DFT code, after the semilocal runs in VASP 6.6.1, with our own scripts for the search, the relaxations and the size correction", "known_error": "As it's run here, 19 levels of single donors were 0.10 eV from measured ones on average, or 32% of their mean depth. It gave no value for 1 more, which may be the harder ones. The tests of the method as it's run here weren't blind: the calculation, and our rules for which values count, were refined after results on those cases had been seen, though nothing was fitted to them. With an earlier build of VASP, no larger supercell and the atoms held, a blind test missed our pass mark on 20 donors, whose depths were 0.13 eV from measured ones on average (59% of the mean depth)."}, "values": {"host_band_gap_eV": 1.67, "stable_charges": [1, 0], "transition_levels": [{"charges": "+1/0", "rests_on": "a hydrogen-like model with r²SCAN's band mass", "above_valence_band_eV": 1.67, "below_conduction_band_eV": 0.0, "kind": "shallow donor"}]}}, "DD-RSH-CAM": {"method": {"name": "DD-RSH-CAM supercell at one k-point, with the atoms relaxed from where r²SCAN left them after a search in PBEsol, and corrected for its size, with r²SCAN's changes of energy in a larger supercell of 96 atoms at four k-points", "program": "Our DFT code, after the semilocal runs in VASP 6.6.1, with our own scripts for the search, the relaxations and the size correction", "known_error": "As it's run here, 20 levels of single donors were 0.15 eV from measured ones on average, or 50% of their mean depth, and mostly too deep. The tests of the method as it's run here weren't blind: the calculation, and our rules for which values count, were refined after results on those cases had been seen, though nothing was fitted to them. With an earlier build of VASP, no larger supercell and the atoms held, a blind test missed our pass mark on 17 donors, whose depths were 0.19 eV from measured ones on average (79% of the mean depth)."}, "values": {"host_band_gap_eV": 1.89, "stable_charges": [1, 0], "transition_levels": [{"charges": "+1/0", "rests_on": "a hydrogen-like model with r²SCAN's band mass", "above_valence_band_eV": 1.89, "below_conduction_band_eV": 0.0, "kind": "shallow donor"}]}}}, "agreement": "The functionals r²SCAN, HSE06 and DD-RSH-CAM agree that this defect can turn positive (a donor level), and that it is stable at a charge of +1 and 0. A level counts here however deep it is, and needn't dope the crystal. The one level that can be compared is (+1/0): r²SCAN, HSE06 and DD-RSH-CAM make it shallow by the same hydrogen-like model, and differ by 1% of the gap. These results aren't independent: the hybrids start from r²SCAN's structures and spins, or from each other's, and try no other charge, and r²SCAN takes HSE06's band edges.", "formation_energy_from_the_elements_in_mid_gap": {"about": "The guest comes from its element at 0 K, and any atom that it replaces returns to its own, so no compound limits their chemical potentials. The Fermi level is in the middle of HSE06's gap, and each method has its own lowest charge there. The elements have r²SCAN's structures and magnetic orders in each method, but for weak moments and moves worth under 0.05 eV, and any change that r²SCAN found in a larger supercell is added in each. Unless it's noted otherwise, the r²SCAN and rev-vdW-DF2 values are VASP's, shifted by our DFT code's difference from it on single points in r²SCAN. The HSE06 value comes from the same code and supercells as its levels, with no dispersion forces. The rev-vdW-DF2 value comes from single points in VASP on r²SCAN's structures and spins, at each charge within 0.5 eV of the lowest in r²SCAN. HSE06's and rev-vdW-DF2's formation energies haven't been checked against measurements.", "r²SCAN": {"program": "VASP, shifted towards our DFT code", "charge": 1, "energy_eV": -0.22}, "HSE06": {"program": "our DFT code", "charge": 1, "energy_eV": -0.24, "by_charge_with_fermi_level_at_valence_band_top_eV": {"+1": -1.08}}, "rev-vdW-DF2": {"program": "VASP, shifted towards our DFT code", "charge": 1, "energy_eV": -0.34}, "agreement": {"on_the_sign": "they agree", "spread_eV": 0.12, "spread_as_percent_of_the_mean_size": 45}}, "explaining_quantities": {"about": "These are for the first supercell, and the charges that came out stable, except those whose energy is only an estimate. Each functional relaxes from the last one's structure, and stops once it's predicted to gain under 8 meV more (16 in r²SCAN, after its first step), so distances may be a few hundredths of an Å off its own minimum, or still the last one's. One k-point can split bonds that should be equal, by as much as 6% for a soft centre in a narrow gap, and so a splitting of that size doesn't show a real distortion. A guest's move off its site may be false too. Orbitals are Kohn–Sham ones at the supercell's one k-point, which misses the band edges, and count from that functional's own valence-band top with no correction for the cell's charge, so they aren't transition levels. The nearest atoms needn't all be bonded.", "host_band_edges_on_r²SCAN's_structure_with_the_mean_potentials_aligned": {"r²SCAN": {"valence_band_top_eV": 0.0, "conduction_band_bottom_eV": 1.28}, "HSE06": {"valence_band_top_eV": -0.18, "conduction_band_bottom_eV": 1.49}}, "host_static_permittivity_in_r²SCAN_principal_values": [12.6, 12.6, 12.6], "r²SCAN": {"moments_and_shares": "within VASP's atomic spheres", "nearest_atoms_of_the_replaced_atom_Å": {"Al": [2.45], "Ga": [2.46, 2.46, 2.46]}, "by_charge": {"+1": {"no_atom_moved_in_this_functional": true, "nearest_atoms_Å": {"Al": [2.4], "Ga": [2.48, 2.49, 2.5]}, "guest_off_its_site_Å": 0.01, "largest_move_of_a_host_atom_Å": 0.06, "the_cell's_moment_μB": 0, "highest_filled_orbital": {"eV": -0.7, "percent_on_the_guest": 0}, "lowest_empty_orbital": {"eV": 1.82, "percent_on_the_guest": 3}}}}, "HSE06": {"moments_and_shares": "Hirshfeld's and Voronoi's, in our DFT code", "nearest_atoms_of_the_replaced_atom_Å": {"Al": [2.45], "Ga": [2.46, 2.46, 2.46]}, "by_charge": {"+1": {"no_atom_moved_in_this_functional": true, "nearest_atoms_Å": {"Al": [2.4], "Ga": [2.48, 2.49, 2.5]}, "guest_off_its_site_Å": 0.01, "largest_move_of_a_host_atom_Å": 0.06, "the_cell's_moment_μB": 0, "highest_filled_orbital": {"eV": -0.74, "percent_on_the_guest": 0}, "lowest_empty_orbital": {"eV": 2.17, "percent_on_the_guest": 4}}}}, "DD-RSH-CAM": {"moments_and_shares": "Hirshfeld's and Voronoi's, in our DFT code", "nearest_atoms_of_the_replaced_atom_Å": {"Al": [2.45], "Ga": [2.46, 2.46, 2.46]}, "by_charge": {"+1": {"no_atom_moved_in_this_functional": true, "nearest_atoms_Å": {"Al": [2.39], "Ga": [2.49, 2.49, 2.5]}, "guest_off_its_site_Å": 0.01, "largest_move_of_a_host_atom_Å": 0.06, "the_cell's_moment_μB": 0, "highest_filled_orbital": {"eV": -0.72, "percent_on_the_guest": 0}, "lowest_empty_orbital": {"eV": 2.21, "percent_on_the_guest": 3}}}}}, "structure": {"host": {"relaxed_in": "r²SCAN", "relaxed_by": "our DFT code", "cell": {"a": 5.671}, "sites": [["Ga", "3c", 0, 0.5, 0.5], ["Al", "1a", 0, 0, 0], ["As", "4e", 0.2498, 0.2498, 0.2498]], "starting_structure": "an ordered model of a disordered alloy, made by putting other elements into a structure from the Materials Project or the Crystallography Open Database and relaxing it with the learned potential PET-OMat"}, "defect_in_r²SCAN": {"supercell_vectors_Å": [[-5.671, -5.671, 5.671], [-5.671, 5.671, 5.671], [-5.671, 0.0, -11.342]], "the_16_nearest_atoms_from_the_guest_by_charge_Å": {"+1": [["Al", -1.39, -1.38, -1.38], ["Ga", 1.43, 1.42, -1.45], ["Ga", -1.45, 1.43, 1.44], ["Ga", 1.44, -1.45, 1.43], ["As", 0.0, -2.81, -2.81], ["As", 0.02, 2.81, 2.82], ["As", -2.82, -2.81, 0.01], ["As", -2.82, 0.0, -2.81], ["As", -0.03, 2.81, -2.82], ["As", 2.82, 2.81, 0.01], ["As", -2.83, 2.82, -0.03], ["As", 2.83, 0.01, 2.82], ["As", -0.02, -2.83, 2.83], ["As", 2.84, -2.83, -0.03], ["As", -2.83, -0.03, 2.84], ["As", 2.83, -0.03, -2.84]]}}}, "notes": {"on all the methods": ["Charges from +1 to −1 were calculated, in a supercell of 48 atoms whose images lie 9.8 Å apart. There, at one mean-value k-point, away from Γ, VASP relaxed 28 defect structures with PBEsol, and then, with r²SCAN, the best at each charge that the defect held. A relaxation stops, often at its first step in the second functional, once it is predicted to gain under 4 meV more in the first or 8 meV in the second (16 after its first step), and that gain is counted. One that runs out of steps may have up to 50 meV left. The size correction (after Kumagai and Oba) uses a static permittivity of 12.6. Of the structures in PBEsol, 16 began from random distortions, at charges of +1 and −1, and eight of these came to no usable end. Where PBEsol left other forms near the best there, the lowest few were relaxed in r²SCAN too. That stage, with its finds carried to nearby charges, lowered the first supercell's own state by 0.15 eV at −1.", "Only the nearest neighbours are listed, so longer bonds may be left out.", "Every value leaves out spin–orbit coupling, which in r²SCAN narrows the host's gap by 0.10 eV (8%).", "The host was relaxed with its symmetry kept. On a coarser k-mesh that both codes took, VASP's gap with the supercell's PAW files differs from our DFT code's in HSE06 by −0.017 eV (−1.0%), and in DD-RSH-CAM by −0.084 eV (−4.5%). The conduction-band bottom is set by our DFT code's gap, so depths below it from VASP's cells would change by as much against VASP's own.", "DD-RSH-CAM's share of exact exchange comes from the electronic permittivity in r²SCAN, and wasn't made self-consistent. Fitted to the screening in the random-phase approximation on r²SCAN's bands, its inverse range is 1.20 Å⁻¹.", "The search can still miss a lower structure. In 91 settled defects of a random sample, twelve further random starting structures at each charge that they held lowered the least energy at some Fermi level by over 0.1 eV in 11, in r²SCAN's first supercell. The median of those falls was 0.4 eV (17% of the gap), and the largest 1.9 eV. Counting unstable charges too, 27 of 424 states fell by over 0.1 eV. This record's values include no such further random structures.", "At a charge of −1, the stage with random starts replaced the search's earlier state, for a gain of under 0.5 eV. That earlier state didn't go on to any larger supercell or hybrid, where it could be the lower. ", "To scale any error here, 0.1 eV is 6% of this crystal's gap in HSE06. The tests and other runs of ours that the methods' notes cite mostly used earlier builds of the programs."], "on r²SCAN": ["Aligned by the mean electrostatic potential, HSE06's valence-band top lies 0.18 eV below r²SCAN's, and its conduction-band bottom 0.21 eV above r²SCAN's, whose gap is 1.28 eV with the supercell's settings. Unless it is said below, a deep level stays put while those edges move, so its depth changes by that edge's shift.", "With r²SCAN, VASP also relaxed the states that are stable or nearly so in a larger supercell, of 96 atoms whose images lie 13.9 Å apart, and corrected them likewise. That changed their energies by −0.01 eV at +1. In that cell they and the perfect crystal were last relaxed with four k-points in place of one, which by itself changed their energies by up to 0.02 eV. The results include those changes, while the structures are the first cell's. Any other charge takes the change of the nearest one that was repeated. Counting from the valence-band top, the first cell alone gave (+1/0) shallow, under 0.01 eV from the conduction-band bottom by a hydrogen-like model.", "The level (+1/0) is shallow: no deeper state of its electron was found by a search that began in PBEsol, and a hydrogen-like model with a calculated band mass of 0.099 free-electron masses binds it by under 0.01 eV. No negative state was found to be stable in the gap (though the crossing (+1/−1) lies only 0.17 eV inside the conduction band).", "At a charge of +1, it has 1 Al at 2.40 Å and 3 Ga at 2.49 Å, where As had 1 Al at 2.45 Å and 3 Ga at 2.46 Å.", "At a charge of −1 it or the atoms near it can rearrange, but the best such structure that was found misses being stable by 0.34 eV where it comes nearest: it has 3 Ga at 2.36 to 2.68 Å and 1 Al at 2.42 Å, where As had 1 Al at 2.45 Å and 3 Ga at 2.46 Å, and lies 0.4 Å off the site, and one Ga atom has moved 1.3 Å off its site.", "These energies put the crystal 3 meV per atom above its competing phases of other formulas, which is within the functional's error, so it is taken as level with them, which narrows the chemical potentials' range or fixes them.", "With the Fermi level less than 0.12 eV above the valence-band top its energy is below zero, so it would form until it had pushed the Fermi level back.", "The chemical potentials rest on energies at 0 K in r²SCAN, by our DFT code, of the elements, the host and any competing phases, each relaxed within its symmetry and searched for lower magnetic states in small cells. Those phases were picked from lists of known and predicted crystals by earlier calculations and learned potentials' estimates, so one may have been missed. Unmeasured cells that seem to be only the host with a little of the guest weren't counted."], "on HSE06": ["Our DFT code then relaxed the perfect cell and three of the defect's structures in HSE06, on the same lattice. The perfect cell's atoms hardly moved. The valence-band top and the gap of 1.67 eV are HSE06's by our DFT code for the crystal's own cell, whose atoms were relaxed likewise, but on a k-mesh and with its symmetry kept. That hardly changed the gap.", "At each structure's end our DFT code searched for a lower electronic state, with the net spin free. The atoms were held in that search, so it can miss a state that is lower only once they have moved. For the states that count it found none more than 0.03 eV lower.", "With r²SCAN, VASP also relaxed the states that are stable or nearly so in a larger supercell, of 96 atoms whose images lie 13.9 Å apart, and corrected them likewise. That changed their energies by −0.01 eV at +1. In that cell they and the perfect crystal were last relaxed with four k-points in place of one, which by itself changed their energies by up to 0.02 eV. HSE06 wasn't run in that cell, and its energies at those charges are given the same changes. Any other charge takes the change of the nearest one that was repeated.", "As the Fermi level rises through the gap, the defect's charge goes from +1 to 0. (+1/0) is shallow: no deeper state of its electron was found, and a hydrogen-like model with a calculated band mass of 0.099 free-electron masses binds it by under 0.01 eV. No negative state was found to be stable in the gap (though the crossing (+1/−1) lies only 0.22 eV inside the conduction band).", "Counting from the valence-band top, the study from r²SCAN's energies, in the same gap, has (+1/0) shallow, under 0.01 eV from the conduction-band bottom by a hydrogen-like model.", "At a charge of +1, it has 1 Al at 2.40 Å and 3 Ga at 2.49 Å, where As had 1 Al at 2.45 Å and 3 Ga at 2.46 Å.", "At a charge of −1 it can rearrange, but the best such structure that was found misses being stable by 0.46 eV where it comes nearest: it has 3 Ga at 2.35 to 2.71 Å and 1 Al at 2.42 Å, where As had 1 Al at 2.45 Å and 3 Ga at 2.46 Å, and lies 0.4 Å off the site, and one Ga atom has moved 1.3 Å off its site.", "In HSE06 some of the charge is in a band at a charge of 0, so that state is left out.", "The defect's own relaxation in HSE06 gained 0.00 eV at +1 and 0.02 eV at −1.", "These further numbers aren't settled. A state at a charge of 0 isn't counted, since some of the charge is in a band. If it is counted, then by HSE06's own states, at +1, 0 and −1, (+1/0) lies 0.26 eV inside the conduction band. The energy of so spread an electron depends on the cell. At its one k-point, the perfect crystal's lowest empty level lies 0.60 eV above the conduction-band bottom, and the electron gains up to 0.12 eV by exchange with itself.", "A shallow level's depth isn't the hybrid's own, since the model takes the mass and permittivity that the study in r²SCAN used."], "on DD-RSH-CAM": ["Our DFT code then relaxed the perfect cell and three of the defect's structures in DD-RSH-CAM, on the same lattice. The perfect cell's atoms moved by up to 0.01 Å, which gained 0.01 eV, and the defect's structures were given the same moves beforehand. The valence-band top and the gap of 1.89 eV are DD-RSH-CAM's by our DFT code for the crystal's own cell, whose atoms were relaxed likewise, but on a k-mesh and with its symmetry kept. That widened the gap by 0.01 eV. DD-RSH-CAM's share of exact exchange falls from 100% at short range to 9% at long range, which is the inverse of the crystal's electronic permittivity, and is half way between at 0.4 Å.", "At each structure's end our DFT code searched for a lower electronic state, with the net spin free. The atoms were held in that search, so it can miss a state that is lower only once they have moved. For the states that count it found none more than 0.03 eV lower.", "With r²SCAN, VASP also relaxed the states that are stable or nearly so in a larger supercell, of 96 atoms whose images lie 13.9 Å apart, and corrected them likewise. That changed their energies by −0.01 eV at +1. In that cell they and the perfect crystal were last relaxed with four k-points in place of one, which by itself changed their energies by up to 0.02 eV. DD-RSH-CAM wasn't run in that cell, and its energies at those charges are given the same changes. Any other charge takes the change of the nearest one that was repeated.", "As the Fermi level rises through the gap, the defect's charge goes from +1 to 0. (+1/0) is shallow: no deeper state of its electron was found, and a hydrogen-like model with a calculated band mass of 0.099 free-electron masses binds it by under 0.01 eV. No negative state was found to be stable in the gap (though the crossing (+1/−1) lies only 0.06 eV inside the conduction band).", "Counting from the valence-band top, the study from r²SCAN's energies, in HSE06's gap of 1.7 eV, has (+1/0) shallow, under 0.01 eV from the conduction-band bottom by a hydrogen-like model.", "At a charge of +1, it has 1 Al at 2.39 Å and 3 Ga at 2.49 Å, where As had 1 Al at 2.45 Å and 3 Ga at 2.46 Å.", "At a charge of −1 it can rearrange, but the best such structure that was found misses being stable by 0.13 eV where it comes nearest: it has 3 Ga at 2.35 to 2.68 Å and 1 Al at 2.42 Å, where As had 1 Al at 2.45 Å and 3 Ga at 2.46 Å, and lies 0.4 Å off the site, and one Ga atom has moved 1.2 Å off its site.", "In DD-RSH-CAM some of the charge is in a band at a charge of 0, so that state is left out.", "The defect's own relaxation in DD-RSH-CAM gained 0.00 eV at +1 and 0.03 eV at −1.", "These further numbers aren't settled. A state at a charge of 0 isn't counted, since some of the charge is in a band. If it is counted, then by DD-RSH-CAM's own states, at +1, 0 and −1, (+1/0) lies 0.02 eV inside the conduction band. The energy of so spread an electron depends on the cell. At its one k-point, the perfect crystal's lowest empty level lies 0.42 eV above the conduction-band bottom, and the electron gains up to 0.17 eV by exchange with itself.", "A shallow level's depth isn't the hybrid's own, since the model takes the mass and permittivity that the study in r²SCAN used."]}, "run_times": ["HSE06 single point, with a search for lower states, in our DFT code (48 atoms): 113 s on 8 vCPUs (AMD EPYC).", "HSE06 relaxation, with a search for lower states, in our DFT code, 4 runs (48 atoms): 70 to 179 s each on 8 vCPUs (AMD EPYC).", "HSE06 band edges of the host in our DFT code (8 atoms): 5 s on 16 vCPUs (AMD EPYC).", "HSE06 relaxation of the host's own cell in our DFT code (8 atoms): 14 s on 8 vCPUs (AMD EPYC).", "HSE06 band edges of the host in our DFT code (8 atoms): 12 s on 8 vCPUs (AMD EPYC).", "DD-RSH-CAM single point, with a search for lower states, in our DFT code (48 atoms): 141 s on 8 vCPUs (AMD EPYC).", "DD-RSH-CAM relaxation, with a search for lower states, in our DFT code, 4 runs (48 atoms): 105 to 347 s each on 8 vCPUs (AMD EPYC, Intel Xeon).", "DD-RSH-CAM band edges of the host in our DFT code (8 atoms): 8 s on 16 vCPUs (AMD EPYC).", "DD-RSH-CAM relaxation of the host's own cell in our DFT code (8 atoms): 29 s on 8 vCPUs (Intel Xeon).", "DD-RSH-CAM band edges of the host in our DFT code (8 atoms): 76 s on 8 vCPUs (Intel Xeon).", "HSE06 single point of a reference in our DFT code, 2 runs (2 to 32 atoms): 28 to 44 s each on 8 vCPUs (AMD EPYC).", "r²SCAN single point, with a search for lower states, in our DFT code, 2 runs (48 atoms): 27 to 34 s each on 8 vCPUs (AMD EPYC).", "r²SCAN single point of a reference in our DFT code, 2 runs (2 to 32 atoms): 5 to 6 s each on 8 vCPUs (AMD EPYC)."]}